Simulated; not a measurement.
{"series": "desorption of a radical, as the face changes (reaction: H* → H(g); crystal: diamond; cover of the other sites: H; other atom's group: H; at a surface C atom)", "what_changes": "the face", "about": "These values are gathered from the members' own records, and the series may have further members that aren't given here. A pair of members is compared in the methods that have both. The methods disagree on it if two put it in opposite orders, each by more than any stated margin, and it's otherwise too close to tell if one is within that margin. Signs are counted likewise. A percentage is null where the mean size is within the margin. Agreement between methods doesn't show that they're right.", "quantities": [{"quantity": "the desorption energy, in eV", "methods_and_checks": ["Plane-wave PAW DFT on slabs in the DFT code, with no zero-point terms. A learned potential proposed the structures, r²SCAN+rVV10 converged them, and any other method is a single point on those. Too few measurements were found to check this sort of step. Against the measured barrier to methyl's desorption from GaAs(001), whose face and coverage needn't be ours, r²SCAN+rVV10 was 0.37 eV too low (19% of its size). On the same structures the error was 0.26 eV (13%) in HSE06-D3(BJ), 0.36 eV (18%) in rev-vdW-DF2, 0.74 eV (38%) in RPBE. RPBE has no dispersion term, so can put a state that dispersion binds, as it does a large adsorbed molecule, far too high. The methods' agreement is therefore also counted without it."], "members": [{"member": "(001)-2×1", "r²SCAN+rVV10": 4.58, "HSE06-D3(BJ)": 4.64, "rev-vdW-DF2": 4.74, "RPBE": 4.44, "ωB97M-V": 4.84}, {"member": "(110)", "r²SCAN+rVV10": 4.19, "HSE06-D3(BJ)": 4.27, "rev-vdW-DF2": 4.34, "RPBE": 4.01, "ωB97M-V": 4.49}, {"member": "(111)", "r²SCAN+rVV10": 4.4, "HSE06-D3(BJ)": 4.46, "rev-vdW-DF2": 4.55, "RPBE": 4.22, "ωB97M-V": 4.68}], "agreement": {"margin": 0.03, "all methods but RPBE": {"on_each_member's_sign": {"agree": 3, "disagree": 0}, "on_each_pair's_order": {"agree": 3, "disagree": 0}}, "all methods": {"on_each_member's_sign": {"agree": 3, "disagree": 0}, "on_each_pair's_order": {"agree": 3, "disagree": 0}}, "HSE06-D3(BJ) against r²SCAN+rVV10": {"on_each_member's_sign": {"agree": 3, "disagree": 0}, "on_each_pair's_order": {"agree": 3, "disagree": 0}, "mean_difference": 0.0667, "mean_absolute_difference_as_percent_of_the_mean_size": 1.5, "mean_absolute_difference_in_changes_between_members_as_percent_of_their_mean_size": 5.1}, "rev-vdW-DF2 against r²SCAN+rVV10": {"on_each_member's_sign": {"agree": 3, "disagree": 0}, "on_each_pair's_order": {"agree": 3, "disagree": 0}, "mean_difference": 0.153, "mean_absolute_difference_as_percent_of_the_mean_size": 3.5, "mean_absolute_difference_in_changes_between_members_as_percent_of_their_mean_size": 2.6}, "ωB97M-V against r²SCAN+rVV10": {"on_each_member's_sign": {"agree": 3, "disagree": 0}, "on_each_pair's_order": {"agree": 3, "disagree": 0}, "mean_difference": 0.28, "mean_absolute_difference_as_percent_of_the_mean_size": 6.4, "mean_absolute_difference_in_changes_between_members_as_percent_of_their_mean_size": 10.3}, "RPBE against r²SCAN+rVV10": {"on_each_member's_sign": {"agree": 3, "disagree": 0}, "on_each_pair's_order": {"agree": 3, "disagree": 0}, "mean_difference": -0.167, "mean_absolute_difference_as_percent_of_the_mean_size": 3.8, "mean_absolute_difference_in_changes_between_members_as_percent_of_their_mean_size": 10.3}}}]}